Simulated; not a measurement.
{"formula": "Ca2FeVO6", "space_group": "P2_1/c", "property": "magnetic ground state among collinear orders", "method": {"name": "r²SCAN+U (U = 2.5 eV on Fe and 1 eV on V)", "program": "dft", "known_error": "On oxides and halides with a U in our tests, it told rightly whether a magnet has a net moment or is an antiferromagnet in 158 of 184, missed measured ordered moments by 0.3 μB on average, and gave an order to 10 of 11 that really have none. Its competing phases and elements may have used one too. Put on one zero, their energies agreed within 0.13 meV per atom in nine of ten, but about one magnetic run in fifty ended in another state."}, "notes": ["The moments are spins alone, and a site's is that within a sphere whose radius is about 0.4 of its atom's shortest bond.", "A label such as O1 counts that element's sites, in the structure's order.", "In our tests on oxides, the gap in r²SCAN with a U missed measured ones by 0.5 eV on average, and was about as often too wide as too narrow."], "caution": "Some of these results are doubtful; see the notes after them.", "structure": {"cell": {"a": 5.318, "b": 5.414, "c": 9.246, "beta": 125.19}, "sites": [["Ca", "4e", 0.2402, 0.0449, 0.7495], ["Fe", "2a", 0, 0, 0], ["V", "2d", 0.5, 0, 0.5], ["O", "4e", 0.1788, 0.201, 0.4611], ["O", "4e", 0.2599, 0.7178, 0.4592], ["O", "4e", 0.3346, 0.0181, 0.2586]], "relaxed_in": "r²SCAN+U (U = 2.5 eV on Fe and 1 eV on V)", "starting_structure": "a guess, made by putting other elements into a known structure and scaling its cell"}, "values": {"magnetic_order": "antiferromagnetic", "kind_of_order_is_decided_in_this_method": true, "net_moment_μB_per_formula_unit": 0.0, "site_moments_μB": {"Fe": [3.95, -3.95], "O1": [0.08, -0.08], "O2": [0.08, -0.08], "O3": [0.08, -0.08]}, "list_of_orders": [{"order": "the ground state's order (spins opposed in all of the Fe–Fe pairs at 5.32 Å, half at 5.35 Å and none at 5.41 Å)", "energy_meV_per_magnetic_atom": -33}, {"order": "spins opposed in none of the Fe–Fe pairs at 5.32 Å, half at 5.35 Å and all at 5.41 Å", "energy_meV_per_magnetic_atom": -25}, {"order": "spins opposed in none of the Fe–Fe pairs at 5.32 Å, half at 5.35 Å and none at 5.41 Å", "energy_meV_per_magnetic_atom": -14.4}, {"order": "spins opposed in none of the Fe–Fe pairs at 5.32 Å, all at 5.35 Å and none at 5.41 Å", "energy_meV_per_magnetic_atom": -12.3}, {"order": "parallel spins", "energy_meV_per_magnetic_atom": 0}]}, "ground_state": {"method": "r²SCAN+U", "program": "dft", "energy_above_hull_meV_per_atom": 55}, "notes_on_the_results": {"notes": ["By their coarse meshes of k-points, the list's energies can be several meV off.", "Spins are opposed in all of the Fe–Fe pairs at 5.32 Å and in half at 5.35 Å. The spins form alternating (1 0 −2) layers, 4.4 Å apart.", "This is the lowest state found from nine collinear starts. The list's distances and energies, per Fe, are from rougher runs with fewer k-points, on the structure relaxed from parallel spins. With the full k-points, and relaxed only where that promised a gain, this state lies 33 meV per Fe below parallel spins. Relaxing this order promised next to no gain, so its structure is the one to which the parallel start relaxed. The list leaves out further states, from −25 up."]}}